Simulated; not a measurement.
{"formula": "ScOsB2", "space_group": "Pnma", "property": "Bader charges", "method": {"name": "r²SCAN, with Bader's analysis of the density", "program": "our DFT code", "known_error": "In our tests on over 100 crystals, our DFT code's and VASP's mean charges of an element differed by 0.01 e in the median, and by about 0.3 e at most, in perchlorates, where our DFT code's match a calculation with all the electrons."}, "notes": ["A Bader charge is not an oxidation state: in a salt it's usually smaller, and in an alloy it also counts how the atoms share the space.", "Our own script averages the atoms' charges, and gives any maximum of the density on a bond between two like atoms of a non-metal or metalloid to those atoms.", "Electrons between the atoms, as in an electride, count as an atom's unless the density has a maximum there.", "The values leave out spin–orbit coupling."], "values": {"mean_charges_e": {"Sc": 1.62, "Os": -0.59, "B": -0.52}, "mean_basin_volumes_Å3": {"Sc": 9.7, "Os": 18.1, "B": 8.7}}, "structure": {"cell": {"a": 5.641, "b": 5.181, "c": 6.164}, "sites": [["Sc", "4c", 0.0106, 0.25, 0.1712], ["Os", "4c", 0.1775, 0.25, 0.6796], ["B", "8d", 0.1453, 0.5807, 0.4667]], "relaxed_in": "r²SCAN", "starting_structure": "a calculated one from the Materials Project"}, "ground_state": {"method": "r²SCAN", "program": "our DFT code", "energy_above_hull_meV_per_atom": 0, "magnetic_order": "none"}, "run_times": {"this_property": ["Our DFT code, r²SCAN single point with Bader charges (16 atoms, 504 k-points): 20 s on 16 vCPUs (AMD EPYC)."]}}